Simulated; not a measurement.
{"formula": "Zn2TeSe", "space_group": "R3m", "property": "point defect", "of": {"defect": "N on Se's site"}, "method": {"name": "r²SCAN+rVV10 supercell at one k-point, searched from several starting structures in PBEsol, corrected for its size, and set against HSE06's band edges", "program": "VASP 6.6.1, with our DFT code for the band edges and the permittivity, and pydefect 0.10.1 for the correction", "known_error": "Twenty-four acceptors' levels were 0.26 eV from measured ones on average, and mostly too deep; formation energies were 0.5 eV off for Schottky and Frenkel pairs, nearly all in halides, and a like calculation of neutral oxygen vacancies was 0.8 eV off."}, "notes": ["Charges from +1 to −1 were calculated, in a supercell of 48 atoms whose images lie 11.0 Å apart. There, at one mean-value k-point, away from Γ, VASP relaxed ten defect structures with PBEsol, and then, with r²SCAN+rVV10, the best at each charge that the defect held. A relaxation stops, often at its first step in the second functional, once it is predicted to gain under 4 meV more in the first or 8 meV in the second, and that gain is counted. One that runs out of steps may have up to 50 meV left. The size correction (after Kumagai and Oba) uses a static permittivity of 10.0 to 10.2 by axis.", "N₂ is taken as no richer than at 1000 K and 1 bar, and all else is at 0 K.", "Only the nearest neighbours are listed, so longer bonds may be left out.", "The remaining notes are on the crystal's structure and ground state.", "Without spin–orbit coupling, a narrow gap in r²SCAN+rVV10 of a compound of Sb, Te, Hg or Tl can be too wide as well as too narrow.", "With spin–orbit coupling a gap in r²SCAN+rVV10 is usually too narrow, so it needn't be nearer the real one than the gap without."], "caution": "Some of these results are doubtful; see the notes after them.", "structure": {"cell": {"a": 4.151, "c": 20.311}, "sites": [["Zn", "3a", 0, 0, 0], ["Zn", "3a", 0, 0, 0.4894], ["Te", "3a", 0, 0, 0.6189], ["Se", "3a", 0, 0, 0.1201]], "relaxed_in": "r²SCAN+rVV10", "starting_structure": "a calculated one from the Materials Project"}, "values": {"host_band_gap_eV": 1.55, "stable_charges": [0, -1], "transition_levels": [{"charges": "0/-1", "above_valence_band_eV": 0.06, "below_conduction_band_eV": 1.48, "kind": "shallow acceptor"}], "formation_energy_with_fermi_level_at_valence_band_top_eV": {"0": 2.32, "-1": 2.38}, "formation_energy_with_fermi_level_in_mid_gap_eV": 1.61, "growth_for_these_energies": {"favours_the_defect": "most", "chemical_potentials_from_elements_at_0_K_eV": {"N": -1.03, "Se": -1.66}, "in_equilibrium_with": ["the phases into which the crystal would decompose, in its place", "N₂ gas at 1000 K and 1 bar", "elemental Zn", "solid ZnSe from the Materials Project"]}}, "ground_state": {"method": "r²SCAN+rVV10", "program": "our DFT code", "energy_above_hull_meV_per_atom": 31, "magnetic_order": "none"}, "notes_on_the_results": {"notes": ["Aligned by the mean electrostatic potential, HSE06's valence-band top lies 0.26 eV below r²SCAN+rVV10's, and its conduction-band bottom 0.26 eV above r²SCAN+rVV10's, whose gap is 1.03 eV with the supercell's settings. These values leave out spin–orbit coupling, which narrows the ground state's gap by 0.26 eV. Unless it is said below, a deep level stays put while those edges move, so its depth changes by that edge's shift.", "The level (0/−1) is shallow: no deeper state of its hole was found by a search that began in PBEsol, and a hydrogen-like model with a calculated band mass of 0.47 free-electron masses binds it by roughly 0.062 eV.", "At a charge of −1, it has 4 Zn at 1.96 to 2.00 Å, where Se had 4 Zn at 2.44 to 2.51 Å.", "These energies put the crystal 31 meV per atom above its competing phases of other formulas, so it is taken as level with them, which narrows the chemical potentials' range or fixes them.", "With the Fermi level at the valence-band top, the formation energy is 3.96 eV at a charge of +1. By these runs that charge is never stable, and in a larger cell the defect may not keep it.", "The remaining notes are on the crystal's structure and ground state.", "Another structure of this formula, one from Alexandria in space group I-42d, lies 17 meV per atom below the crystal."]}, "run_times": {"this_property": ["Our DFT code, r²SCAN single point, 2 runs (4 atoms): 4 s (108 k-points) and 7 s (392 k-points) on 4 vCPUs.", "Our DFT code, r²SCAN single point with band energies, 3 runs (4 atoms): from 5 s (108 k-points, bands at 68 k-points) to 9 s (108 k-points, bands at 3 k-points) on 4 vCPUs, summing to 19 s.", "Our DFT code, HSE06 single point (4 atoms, 196 k-points): 26 s on 16 vCPUs (Intel Xeon).", "Our DFT code, r²SCAN DFPT Γ-point phonons, permittivity and Born charges with their ground state (4 atoms, 256 k-points, 864-point k-mesh for the density and further k-points of its own for the field's response): 2.5 min on 4 vCPUs (Intel Xeon Platinum 8488C).", "pydefect, finite-size charge corrections, 9 runs: 2 to 3 s each on 4 vCPUs (AMD EPYC), summing to 25 s.", "Its runs, timed or not, include those on the perfect crystal, and any on an element, but not those behind its hull of competing phases."]}}